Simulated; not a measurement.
{"material": "amorphous SiO₂/largely crystalline HfO₂ with an oxide layer of 75% Ac and 25% Ce", "family": "dipole layers between amorphous silica and largely crystalline hafnia", "design": {"dopant": "Ac", "codopant": "Ce", "share": 25}, "added_cations_1e14_per_cm2": {"Ac": 5.44, "Ce": 1.81}, "method": "Learned potentials made this structure. NEP89 quenched the two films, and PET-MAD relaxed them, and then, with every mass set to 25 u, melted the middle of the stack at 5000 K, held it at 3200 K for 4.5 ps, cooled it to 1400 K in 9 ps and then to 100 K, and relaxed it. r²SCAN at 500 eV (PAW, Γ point, dipole correction) then relaxed it for up to 12 steps, towards 0.12 eV/Å. Atoms tagged 0 stayed where the potentials put them, and those tagged 2 moved as one body. The undoped stacks' and crystalline oxides' values were calculated beforehand in the DFT code, with the same PAW files. A threshold shift is the vacuum step of a blank, which is the same stack with a layer of HfO₂, less this stack's.", "check_against_measurements": "This method missed its check: for six elements, differences between mean shifts were 0.32 V off, where 0.25 was allowed and predicting no change gives 0.44. That supports a large change's direction, and not its size. The other quantities are unchecked. No measured shift was compared for Ac. No measured shift was compared for Ce.", "limits": "There is no silicon channel, gate metal or fixed charge, and the layer was put at the interface by hand. The potentials have no explicit long-range electrostatics. PET-MAD's energies favour large dipoles more than r²SCAN's do, so it probably exaggerates differences between layers. The slab's free faces can set its gap. The melt's height is fixed by an assumed volume for each oxide, which the added thickness mostly repeats.", "note": "This is one small glass. Its step scatters from glass to glass by 0.6 to 1.2 V, depending on the layer, so only the mean of many is a prediction. A state's shares are as the DFT code divides it among the atoms, and another division would give other shares.", "zero_of_the_shifts": "The blank only adds HfO₂ to HfO₂, which should shift nothing, yet its vacuum step lies 0.26 ± 0.05 V from that of the stack with no layer, for an unknown cause. So the zero of these shifts is unsure by about that much, and those from the blank were mostly more negative than the measured ones.", "threshold_shift_of_all_cells_V": {"mean": -0.518, "standard_error": 0.067, "cells": 126, "mean_from_the_stack_with_no_layer": -0.249}, "r2SCAN": {"vacuum_step_hafnia_less_silica_eV": -1.21, "slab_gap_eV": 1.419, "highest_filled_state_shares": {"O": 0.94, "Si": 0.02, "Hf": 0.01, "Ac": 0.02, "Ce": 0.02}, "lowest_empty_state_shares": {"O": 0.03, "Si": 0.0, "Hf": 0.0, "Ac": 0.0, "Ce": 0.97}, "threshold_shift_V": -0.315, "largest_force_left_eV_per_angstrom": 0.104, "dopants": {"Ac": {"effective_coordination_number": 5.18, "oxygen_bond_angstrom": 2.524, "share_of_its_oxygens_on_Si": 0.33, "share_of_its_oxygens_on_Hf": 0.63}, "Ce": {"effective_coordination_number": 3.49, "oxygen_bond_angstrom": 2.104, "share_of_its_oxygens_on_Si": 0.25, "share_of_its_oxygens_on_Hf": 0.5}}, "Si_O_Si_bridges": 41, "oxygens_on_one_Si": 14, "O_O_bonds": 0}, "structure_from_the_learned_potentials": {"cell_angstrom": [10.5, 10.5, 30.0], "elements": "O Si Si O O O Si O O O O Si O Si Si O Si Si O O O Si Si O O O O O O O O O Si O O O Si Si O O O Si O O O O Si O Si O Si O O O O Si O O Si Si O O Si Si O O Si O Si O O O Hf O O Hf O O Hf O O O Hf Hf Hf O O Hf O O Hf O O Hf O O O Hf O O O O O O Hf Hf O O O O O O O O O O O Hf Hf O O O O O O Hf Hf O O Hf O O Hf Hf Hf O O O O Hf O Hf Hf Hf O O Ac Ac Ac O O O O O Ce O O Ce O O Ac O Ac O Ac", "tags": "110111100111101011111011101101111001010000000011000001100111110010010000122122112221122122111222111111122111211212221221112122122211222221111221111111111111111111111", "positions_angstrom": [[1.445, 2.571, 9.86], [1.779, 8.119, 9.491], [0.545, 3.571, 8.935], [3.029, 2.597, 12.188], [10.389, 4.605, 10.001], [9.546, 10.049, 10.804], [5.981, 0.848, 12.125], [4.433, 6.752, 5.348], [5.133, 9.379, 5.844], [5.209, 0.766, 10.657], [4.873, 5.514, 9.597], [10.138, 4.616, 11.59], [6.432, 6.541, 13.281], [8.955, 9.348, 6.985], [6.931, 6.867, 14.776], [5.259, 4.156, 5.404], [0.708, 7.393, 11.937], [9.869, 6.51, 15.642], [9.54, 0.674, 13.219], [6.932, 2.182, 12.114], [8.709, 3.922, 11.911], [8.358, 6.497, 8.239], [10.374, 10.374, 12.157], [6.718, 9.994, 12.473], [5.79, 6.944, 19.024], [4.256, 7.725, 7.786], [8.533, 6.686, 9.822], [3.831, 3.266, 14.729], [6.817, 6.023, 8.162], [4.852, 1.149, 13.27], [0.254, 2.488, 15.925], [6.644, 5.603, 15.825], [5.677, 10.142, 9.528], [9.848, 2.943, 7.961], [9.446, 10.3, 8.199], [2.552, 9.231, 10.363], [4.066, 5.213, 5.782], [3.538, 2.072, 13.688], [5.896, 3.523, 7.815], [5.955, 1.586, 5.889], [10.474, 4.151, 5.672], [6.244, 3.152, 6.269], [1.408, 8.662, 8.022], [2.59, 8.597, 5.781], [10.284, 9.016, 6.06], [8.441, 7.936, 7.559], [7.776, 2.967, 10.971], [1.175, 0.808, 11.748], [6.064, 0.06, 6.503], [7.864, 3.404, 6.082], [1.165, 8.214, 6.489], [2.559, 4.74, 5.335], [1.379, 4.453, 7.838], [8.561, 1.852, 10.045], [0.688, 3.534, 12.226], [1.242, 4.994, 6.286], [0.971, 6.608, 6.318], [0.484, 7.681, 10.367], [1.586, 2.376, 11.491], [8.76, 0.279, 9.595], [7.323, 10.052, 9.602], [6.933, 4.0, 10.081], [9.262, 3.897, 6.747], [3.867, 6.323, 8.575], [2.548, 6.68, 9.385], [5.434, 0.229, 8.003], [4.122, 8.143, 6.188], [10.248, 6.092, 12.276], [6.134, 4.733, 8.876], [9.126, 5.378, 7.388], [7.634, 10.082, 6.346], [3.843, 5.244, 7.382], [5.407, 0.217, 20.479], [5.549, 7.728, 22.848], [5.548, 10.451, 22.655], [1.626, 6.613, 17.377], [9.049, 7.727, 22.847], [7.301, 5.241, 24.61], [0.44, 3.684, 17.52], [5.973, 4.279, 18.602], [9.051, 10.45, 22.656], [0.298, 2.8, 24.66], [9.049, 3.948, 24.237], [7.43, 2.445, 19.141], [9.49, 9.439, 17.613], [3.798, 5.242, 24.61], [9.047, 2.476, 22.847], [2.01, 5.533, 20.448], [3.798, 8.05, 24.662], [7.298, 2.8, 24.665], [8.931, 0.023, 20.57], [7.336, 6.466, 21.068], [2.173, 4.688, 16.858], [9.05, 9.197, 24.238], [0.299, 8.049, 24.661], [0.3, 10.492, 24.612], [3.733, 8.516, 13.974], [1.903, 2.395, 20.386], [8.477, 6.038, 18.795], [7.592, 8.772, 17.721], [7.489, 3.965, 20.549], [7.068, 9.418, 20.513], [8.738, 0.789, 18.723], [0.298, 5.242, 24.61], [2.049, 3.947, 24.236], [7.62, 4.834, 17.345], [3.59, 1.248, 20.978], [9.724, 0.01, 16.001], [7.299, 10.49, 24.612], [4.24, 9.451, 19.591], [7.349, 2.865, 16.944], [9.05, 5.201, 22.652], [5.664, 1.448, 18.898], [2.05, 10.45, 22.655], [5.549, 5.202, 22.654], [5.549, 2.476, 22.849], [7.351, 1.346, 20.968], [5.549, 3.948, 24.237], [7.298, 6.612, 23.136], [1.621, 2.218, 18.367], [0.885, 6.4, 15.09], [0.36, 0.951, 20.9], [2.049, 2.476, 22.847], [3.579, 0.638, 16.85], [3.799, 2.8, 24.663], [3.798, 1.361, 23.138], [5.712, 5.412, 20.384], [7.299, 8.049, 24.664], [2.048, 5.201, 22.654], [2.049, 9.197, 24.238], [3.157, 3.904, 19.842], [0.249, 6.463, 21.063], [0.298, 6.612, 23.136], [5.55, 9.198, 24.238], [0.297, 1.361, 23.137], [2.048, 7.728, 22.845], [3.799, 10.491, 24.613], [2.486, 0.925, 14.18], [3.288, 7.218, 16.467], [9.32, 4.962, 20.39], [9.186, 3.576, 18.661], [7.298, 1.362, 23.138], [3.798, 6.612, 23.136], [7.562, 7.771, 19.464], [9.566, 8.84, 19.69], [3.888, 6.231, 21.039], [8.686, 1.842, 14.956], [3.232, 6.1, 14.349], [7.205, 7.838, 11.375], [0.573, 3.816, 20.795], [8.615, 7.03, 14.771], [2.3, 7.181, 19.156], [5.29, 8.721, 10.178], [0.652, 5.331, 18.757], [3.275, 9.446, 12.368], [10.198, 7.532, 16.925], [2.218, 7.086, 12.384], [1.592, 0.6, 16.253], [6.191, 8.128, 15.391], [0.391, 8.877, 12.664], [4.954, 8.808, 17.196], [9.476, 5.032, 16.3], [1.932, 9.263, 20.234], [1.071, 9.736, 17.941], [4.161, 2.983, 17.393]]}, "structure_after_r2SCAN": {"cell_angstrom": [10.5, 10.5, 30.0], "elements": "O Si Si O O O Si O O O O Si O Si Si O Si Si O O O Si Si O O O O O O O O O Si O O O Si Si O O O Si O O O O Si O Si O Si O O O O Si O O Si Si O O Si Si O O Si O Si O O O Hf O O Hf O O Hf O O O Hf Hf Hf O O Hf O O Hf O O Hf O O O Hf O O O O O O Hf Hf O O O O O O O O O O O Hf Hf O O O O O O Hf Hf O O Hf O O Hf Hf Hf O O O O Hf O Hf Hf Hf O O Ac Ac Ac O O O O O Ce O O Ce O O Ac O Ac O Ac", "tags": "110111100111101011111011101101111001010000000011000001100111110010010000122122112221122122111222111111122111211212221221112122122211222221111221111111111111111111111", "positions_angstrom": [[1.469, 2.557, 9.795], [1.764, 8.104, 9.478], [0.545, 3.571, 8.935], [3.084, 2.469, 12.044], [10.394, 4.593, 9.994], [9.513, 9.945, 10.78], [6.024, 0.858, 12.084], [4.433, 6.752, 5.348], [5.133, 9.379, 5.844], [5.294, 0.859, 10.6], [4.874, 5.514, 9.597], [10.188, 4.578, 11.583], [6.231, 6.401, 13.151], [8.955, 9.348, 6.985], [6.877, 6.777, 14.581], [5.259, 4.156, 5.404], [0.742, 7.366, 11.912], [9.821, 6.412, 15.362], [9.572, 0.647, 13.132], [6.935, 2.22, 12.143], [8.768, 3.862, 11.91], [8.358, 6.497, 8.239], [10.392, 10.321, 12.09], [6.783, 10.017, 12.394], [5.762, 6.858, 18.774], [4.256, 7.725, 7.786], [8.556, 6.662, 9.814], [3.778, 3.15, 14.597], [6.817, 6.023, 8.162], [4.878, 1.063, 13.226], [0.311, 2.451, 15.68], [6.574, 5.572, 15.672], [5.672, 10.16, 9.529], [9.848, 2.943, 7.961], [9.446, 10.3, 8.199], [2.52, 9.246, 10.318], [4.066, 5.213, 5.782], [3.528, 1.951, 13.562], [5.896, 3.523, 7.815], [5.955, 1.586, 5.889], [10.474, 4.151, 5.672], [6.244, 3.152, 6.269], [1.408, 8.662, 8.022], [2.59, 8.597, 5.781], [10.284, 9.016, 6.06], [8.441, 7.936, 7.559], [7.79, 2.952, 10.966], [1.147, 0.766, 11.612], [6.064, 0.06, 6.503], [7.864, 3.404, 6.082], [1.165, 8.214, 6.489], [2.559, 4.74, 5.335], [1.379, 4.453, 7.838], [8.526, 1.788, 10.058], [0.769, 3.501, 12.178], [1.242, 4.994, 6.286], [0.971, 6.608, 6.318], [0.48, 7.656, 10.347], [1.607, 2.312, 11.409], [8.733, 0.215, 9.599], [7.306, 9.968, 9.547], [6.959, 3.988, 10.067], [9.262, 3.897, 6.747], [3.867, 6.323, 8.575], [2.546, 6.672, 9.376], [5.434, 0.229, 8.003], [4.122, 8.143, 6.188], [10.3, 6.054, 12.246], [6.134, 4.733, 8.876], [9.126, 5.378, 7.388], [7.634, 10.082, 6.346], [3.843, 5.244, 7.382], [5.384, 0.148, 20.228], [5.524, 7.645, 22.605], [5.523, 10.368, 22.412], [1.561, 6.601, 17.123], [9.024, 7.644, 22.604], [7.276, 5.159, 24.366], [0.434, 3.649, 17.271], [5.96, 4.194, 18.418], [9.026, 10.368, 22.412], [0.273, 2.718, 24.416], [9.024, 3.866, 23.993], [7.425, 2.374, 18.911], [9.449, 9.364, 17.381], [3.773, 5.159, 24.367], [9.022, 2.394, 22.604], [1.989, 5.467, 20.182], [3.773, 7.967, 24.419], [7.274, 2.717, 24.422], [8.897, -0.057, 20.329], [7.3, 6.403, 20.829], [2.145, 4.67, 16.631], [9.025, 9.115, 23.995], [0.274, 7.967, 24.418], [0.275, 10.41, 24.369], [3.875, 8.472, 13.832], [1.861, 2.318, 20.154], [8.459, 5.999, 18.562], [7.535, 8.75, 17.511], [7.506, 3.893, 20.329], [7.049, 9.351, 20.303], [8.727, 0.725, 18.498], [0.273, 5.16, 24.367], [2.025, 3.865, 23.993], [7.59, 4.779, 17.152], [3.574, 1.175, 20.74], [9.736, 0.021, 15.839], [7.274, 10.408, 24.369], [4.248, 9.375, 19.338], [7.303, 2.816, 16.726], [9.026, 5.119, 22.409], [5.666, 1.356, 18.644], [2.025, 10.368, 22.412], [5.525, 5.119, 22.411], [5.525, 2.394, 22.606], [7.326, 1.28, 20.738], [5.525, 3.866, 23.994], [7.274, 6.53, 22.893], [1.57, 2.16, 18.134], [0.849, 6.326, 14.863], [0.332, 0.876, 20.666], [2.025, 2.393, 22.604], [3.506, 0.584, 16.614], [3.774, 2.718, 24.42], [3.774, 1.279, 22.895], [5.674, 5.355, 20.146], [7.275, 7.967, 24.421], [2.023, 5.119, 22.41], [2.024, 9.115, 23.994], [3.125, 3.824, 19.62], [0.235, 6.399, 20.826], [0.273, 6.529, 22.892], [5.525, 9.115, 23.995], [0.273, 1.279, 22.894], [2.024, 7.645, 22.602], [3.774, 10.409, 24.37], [2.477, 0.778, 13.974], [3.222, 7.204, 16.233], [9.307, 4.907, 20.136], [9.159, 3.53, 18.401], [7.273, 1.279, 22.895], [3.774, 6.53, 22.893], [7.503, 7.717, 19.223], [9.53, 8.768, 19.451], [3.86, 6.173, 20.803], [8.646, 1.921, 14.759], [3.328, 5.956, 14.186], [7.186, 7.814, 11.363], [0.544, 3.742, 20.546], [8.562, 6.862, 14.441], [2.287, 7.093, 18.909], [5.184, 8.801, 10.246], [0.599, 5.288, 18.514], [3.345, 9.372, 12.267], [10.08, 7.464, 16.635], [2.276, 7.083, 12.279], [1.505, 0.54, 16.052], [6.302, 8.136, 15.146], [0.432, 8.846, 12.636], [4.925, 8.818, 16.888], [9.421, 4.934, 16.038], [1.924, 9.162, 20.019], [1.044, 9.572, 17.671], [4.133, 2.924, 17.227]]}, "run_times": ["melt and quench of 2 cells with the learned potential PET-MAD, 64 runs (165 atoms): 2,107 to 7,137 s each on 4 vCPUs (AMD EPYC, Intel Xeon).", "r²SCAN relaxation, 128 runs (165 atoms): 450 to 18,720 s each on 16 vCPUs (AMD EPYC, Intel Xeon).", "HSE06 single point, 4 runs (165 atoms): 809 to 3,202 s each on 16 vCPUs (AMD EPYC, Intel Xeon)."]}